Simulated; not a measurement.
{"material": "Hf₂Ni on Si(110)", "family": "metallic compounds on silicon and germanium", "design": {"semiconductor": "Si", "face": "(110)", "contact": "Hf2Ni"}, "name": "Hf₂Ni on Si(110)", "semiconductor": "Si", "semiconductor_face": "(110)", "contact": "Hf2Ni", "contact_structure": "relaxed from COD 1524523", "contact_space_group": "I4/mcm", "spin": "none, so any magnetic order is left out", "terminating_element": null, "segregated_element": null, "method": "Periodic cells of alternating semiconductor and contact, each with two interfaces and its own orientation of the contact, which takes the strain. The learned potential PET-MAD chose each cell's endings and arrangement. Our DFT code then relaxed all but the semiconductor's middle in r²SCAN (PAW, 480 eV). A barrier joins r²SCAN's Fermi level to the bulk's HSE06 band edges through the electrostatic potential in that middle, with spin–orbit coupling in the valence edge. It and the interface energy are means of the cell's two interfaces. The interface energy is against the bulk semiconductor and the strained contact, whose strain energy is the learned potential's, at the chemical potentials given, which are in the middle of any range that is left free, and against the pure element for any added atoms. That with no reservoir has each cell at the potentials that favour it least, of those that the two crystals allow. A relaxation has settled once its forces are under 0.12 eV/Å and the next step promises under 0.03 eV, or once they are under 0.35 eV/Å and two steps have gained under 0.03 eV.", "check_against_measurements": {"summary": "This method failed its comparison with measurements on such contacts. Against published barriers of 12 compound contacts on Si and Ge, half of them sputtered nitrides and most with one reading, it was 0.30 eV off (root mean square). The difference between two contacts was 0.36 eV off, which is worse than the 0.26 eV of predicting none, and had the right sign in only 7 of 18 pairs that differ by 0.2 eV or more. Three of the nitrides, including the worst miss, had an amorphous layer at the interface, which the calculation lacks, but it fails without them too. SiGe and interface energies are unchecked. So these values are this method's, and aren't known to be a real contact's.", "properties": {}}, "notes": ["every interface is clean and at 0 K; the search lets the outer 3 to 4 Å of each crystal mix, which for a reactive metal can take up most or all of the contact, as that may be only 11 Å thick", "the search is short and can miss the lowest arrangement, and the barriers have no image lowering or band bending", "the k-mesh is shifted to leave out the zone's centre, so states at a band's very edge aren't sampled; a negative barrier means that the Fermi level lies in the band, and its size is rough", "VASP supplied the band edges' small steps from the k-mesh to the true extrema, and the spin–orbit shift"], "caution": "Some of these results are doubtful; see the notes after them.", "electron_barrier_eV": 0.51, "hole_barrier_eV": 0.61, "hse06_band_gap_eV": 1.12, "interface_energy_J_per_m2": -0.47, "interface_energy_with_no_reservoir_J_per_m2": -0.4, "values_are": "means over the cells", "cells_without_a_result": 0, "barrier_standard_error_eV": 0.1, "barrier_standard_error_is": "from the 0.14 eV by which such a contact's cells usually scatter", "chemical_potentials_against_the_elements_eV": {"Si": 0.0, "Hf": -0.24, "Ni": -0.48}, "cells": [{"contact_face": "(110)", "contact_strains_percent": [6.2, 4.3], "area_angstrom2": 104.6, "formula": "Hf54Ni27Si147", "electron_barrier_eV": 0.47, "hole_barrier_eV": 0.65, "interface_energy_J_per_m2": -0.7, "k_mesh": [6, 2, 1], "largest_force_eV_per_angstrom": 0.093, "relaxation_settled": true, "thickest_mixed_layer_angstrom": 4.1, "contact_atoms": 81, "contact_atoms_over_3.6_angstrom_from_the_semiconductors": 32, "structure_from_the_learned_potential": {"lattice_angstrom": [[0.0, 5.44, 0.0], [-19.232, 0.0, 0.0], [3.956, 0.834, 41.329]], "species": ["Hf", "Hf", "Hf", "Hf", "Ni", "Ni", "Ni", "Ni", "Ni", "Si", "Ni", "Ni", "Hf", "Hf", "Hf", "Hf", "Si", "Si", "Si", "Si", "Ni", "Si", "Hf", "Hf", "Hf", "Ni", "Hf", "Si", "Si", "Si", "Ni", "Si", "Si", "Hf", "Hf", "Si", "Si", "Si", "Si", "Si", "Si", "Si", "Si", "Si", "Si", "Si", "Si", "Si", "Si", "Si", "Si", "Si", "Si", "Si", "Si", "Si", "Si", "Si", "Si", "Si", "Si", "Si", "Si", "Si", "Si", "Si", "Si", "Si", "Si", "Si", "Si", "Si", "Si", "Si", "Si", "Si", "Si", "Si", "Si", "Si", "Si", "Si", "Si", "Si", "Si", "Si", "Si", "Si", "Si", "Si", "Si", "Si", "Si", "Si", "Si", "Si", "Si", "Si", "Si", "Si", "Si", "Si", "Si", "Si", "Si", "Si", "Si", "Si", "Si", "Si", "Si", "Si", "Si", "Si", "Si", "Si", "Si", "Si", "Si", "Si", "Si", "Si", "Si", "Si", "Si", "Si", "Si", "Si", "Si", "Si", "Si", "Si", "Si", "Si", "Si", "Si", "Si", "Si", "Si", "Si", "Si", "Si", "Si", "Si", "Si", "Si", "Si", "Si", "Si", "Si", "Si", "Si", "Si", "Si", "Si", "Si", "Si", "Si", "Si", "Si", "Si", "Si", "Hf", "Hf", "Hf", "Si", "Si", "Ni", "Si", "Si", "Hf", "Hf", "Hf", "Hf", "Hf", "Si", "Si", "Si", "Si", "Si", "Hf", "Hf", "Hf", "Hf", "Ni", "Ni", "Ni", "Ni", "Ni", "Ni", "Ni", "Ni", "Hf", "Hf", "Hf", "Hf", "Hf", "Hf", "Hf", "Hf", "Hf", "Hf", "Hf", "Hf", "Hf", "Hf", "Hf", "Hf", "Ni", "Ni", "Ni", "Ni", "Ni", "Ni", "Ni", "Ni", "Hf", "Hf", "Hf", "Hf", "Hf", "Hf", "Hf", "Hf", "Hf", "Hf", "Hf", "Hf"], "cartesian_positions_angstrom": [[-4.359, 1.519, -17.352], [-8.776, 4.262, -17.112], [-18.704, 4.18, -17.07], [-13.699, 1.817, -16.93], [-1.834, 2.864, -16.526], [-8.852, 1.493, -16.423], [-11.158, 3.01, -16.297], [-4.268, 4.237, -16.377], [-6.597, 0.152, -16.336], [-16.438, 2.918, -16.247], [-18.621, 1.626, -16.232], [-13.521, 4.409, -16.0], [-11.14, 0.267, -15.704], [-2.07, 0.183, -15.744], [-16.146, 0.254, -15.501], [-6.486, 2.858, -15.38], [-3.505, 2.54, -15.019], [-4.94, 0.397, -14.826], [-9.348, 2.951, -14.76], [-18.889, 5.352, -14.723], [-14.852, 2.567, -14.673], [-13.529, 0.722, -14.42], [-8.414, 0.144, -14.175], [-0.883, 2.72, -13.96], [-12.183, 2.959, -13.86], [-3.514, 4.385, -13.774], [-17.172, 3.64, -13.517], [-14.54, 4.34, -13.416], [-1.537, 0.002, -13.1], [-10.997, 0.44, -13.039], [-7.879, 2.848, -12.982], [-17.854, 1.077, -12.999], [-6.329, 1.12, -12.922], [-3.685, 1.506, -12.574], [-15.375, 1.236, -12.184], [-9.799, 2.272, -11.907], [-7.48, 4.676, -11.773], [-19.226, 4.301, -11.733], [-3.827, 4.15, -11.563], [-11.358, 4.098, -11.463], [-5.911, 2.902, -11.432], [-13.396, 2.887, -11.376], [-15.548, 3.888, -11.282], [-1.809, 2.845, -11.305], [-17.245, 1.414, -9.814], [-9.659, 1.404, -9.666], [-13.411, 1.282, -9.626], [-19.143, 5.441, -9.669], [-3.901, 0.086, -9.636], [-7.714, 0.11, -9.611], [-1.871, 1.316, -9.572], [-11.479, 5.385, -9.53], [-15.421, 5.434, -9.526], [-5.823, 1.495, -9.539], [-17.294, 2.691, -7.794], [-13.463, 2.668, -7.692], [-9.611, 2.739, -7.722], [-7.702, 4.123, -7.721], [-3.835, 4.127, -7.708], [-19.2, 4.077, -7.742], [-1.915, 2.738, -7.697], [-15.373, 4.035, -7.647], [-11.55, 4.041, -7.637], [-5.765, 2.795, -7.625], [-13.468, 1.341, -5.755], [-9.613, 1.373, -5.788], [-5.768, 1.369, -5.758], [-1.906, 1.374, -5.772], [-17.306, 1.37, -5.81], [-11.536, 0.003, -5.754], [-7.699, 0.012, -5.772], [-3.833, 0.024, -5.768], [0.013, -0.009, -5.795], [-15.394, -0.005, -5.76], [-11.539, 4.08, -3.846], [-7.693, 4.08, -3.846], [-3.846, 4.08, -3.846], [0.0, 4.08, -3.846], [-15.386, 4.08, -3.846], [-9.616, 2.72, -3.846], [-5.77, 2.72, -3.846], [-1.923, 2.72, -3.846], [-17.309, 2.72, -3.846], [-13.462, 2.72, -3.846], [-9.616, 1.36, -1.923], [-5.77, 1.36, -1.923], [-1.923, 1.36, -1.923], [-17.309, 1.36, -1.923], [-13.462, 1.36, -1.923], [-7.693, 0.0, -1.923], [-3.846, 0.0, -1.923], [-19.232, 0.0, -1.923], [-15.386, 0.0, -1.923], [-11.539, 0.0, -1.923], [-7.693, 4.08, 0.0], [-3.846, 4.08, 0.0], [0.0, 4.08, 0.0], [-15.386, 4.08, 0.0], [-11.539, 4.08, 0.0], [-5.77, 2.72, 0.0], [-1.923, 2.72, 0.0], [-17.309, 2.72, 0.0], [-13.462, 2.72, 0.0], [-9.616, 2.72, 0.0], [-5.77, 1.36, 1.923], [-1.923, 1.36, 1.923], [-17.309, 1.36, 1.923], [-13.462, 1.36, 1.923], [-9.616, 1.36, 1.923], [-3.846, 0.0, 1.923], [-19.232, 0.0, 1.923], [-15.386, 0.0, 1.923], [-11.539, 0.0, 1.923], [-7.693, 0.0, 1.923], [-3.846, 4.08, 3.846], [0.0, 4.08, 3.846], [-15.386, 4.08, 3.846], [-11.539, 4.08, 3.846], [-7.693, 4.08, 3.846], [-1.923, 2.72, 3.846], [-17.309, 2.72, 3.846], [-13.462, 2.72, 3.846], [-9.616, 2.72, 3.846], [-5.77, 2.72, 3.846], [-1.908, 1.36, 5.788], [-17.334, 1.371, 5.773], [-13.472, 1.35, 5.752], [-9.596, 1.344, 5.76], [-5.784, 1.359, 5.768], [-0.008, -0.022, 5.819], [-15.41, 0.01, 5.776], [-11.533, -0.004, 5.779], [-7.682, -0.03, 5.804], [-3.85, 0.025, 5.725], [-3.841, 4.049, 7.569], [-13.496, 2.745, 7.634], [-17.356, 2.77, 7.68], [-11.53, 4.029, 7.677], [-9.581, 2.692, 7.681], [-1.931, 2.718, 7.719], [-5.749, 2.671, 7.721], [-15.418, 4.117, 7.727], [-7.665, 4.065, 7.773], [-0.05, 4.136, 7.829], [-3.733, 5.331, 9.493], [-13.421, 1.382, 9.518], [-17.426, 1.354, 9.537], [-11.545, -0.009, 9.549], [-9.623, 1.317, 9.585], [-5.675, 1.254, 9.639], [-15.375, 0.037, 9.68], [-2.013, 1.476, 9.745], [-7.643, 5.37, 9.782], [-0.109, 5.405, 9.912], [-2.921, 3.651, 10.974], [-17.71, 2.891, 11.306], [-13.108, 2.802, 11.357], [-15.333, 3.637, 11.402], [-10.283, 2.571, 11.442], [-5.197, 2.585, 11.556], [-11.493, 4.601, 11.78], [-7.034, 4.197, 11.818], [-16.92, 0.186, 12.005], [-0.621, 4.27, 12.436], [-2.815, 1.357, 12.68], [-0.071, 1.581, 12.791], [-5.488, 0.251, 12.883], [-3.739, 4.147, 13.041], [-14.492, 1.601, 13.037], [-8.772, 2.441, 13.162], [-11.734, 1.766, 13.604], [-13.715, 4.428, 13.608], [-16.88, 2.789, 13.897], [-6.233, 2.565, 14.156], [-8.055, 5.288, 14.163], [-10.93, 4.65, 14.503], [-18.316, -0.025, 14.484], [-15.975, 0.106, 14.65], [-2.095, 4.919, 14.698], [-3.429, 2.8, 14.853], [-0.454, 2.603, 15.376], [-4.884, 5.269, 15.487], [-9.509, 2.484, 15.688], [-14.384, 2.092, 15.693], [-12.037, 0.857, 16.065], [-2.622, 1.153, 16.214], [-17.168, 3.936, 16.164], [-7.24, 3.867, 16.282], [-14.532, 4.864, 16.264], [-9.622, 5.151, 16.332], [-0.38, 5.26, 16.295], [-4.977, 2.486, 16.449], [-12.133, 3.741, 16.834], [-17.206, 1.183, 16.842], [-7.258, 1.079, 17.036], [-2.61, 3.885, 17.212], [-10.598, 1.114, 18.438], [-5.795, 3.849, 18.522], [-1.014, 1.157, 18.437], [-15.421, 3.682, 18.399], [-9.01, 3.807, 18.51], [-4.179, 1.081, 18.548], [-18.626, 3.821, 18.382], [-13.726, 0.913, 18.458], [-7.479, 1.091, 20.023], [-2.624, 3.8, 20.059], [-16.925, 1.01, 19.85], [-12.18, 3.741, 19.916], [-9.838, 5.184, 20.674], [-5.057, 2.444, 20.663], [-0.187, 5.135, 20.556], [-14.57, 2.348, 20.586], [-7.446, 3.831, 20.674], [-2.571, 1.062, 20.637], [-16.966, 3.723, 20.54], [-12.186, 1.018, 20.628], [-9.849, 2.465, 21.386], [-5.06, 5.163, 21.296], [-0.1, 2.389, 21.137], [-14.574, 5.072, 21.268], [-8.274, 5.199, 22.896], [-3.426, 2.383, 22.77], [-17.836, 5.11, 22.654], [-12.993, 2.351, 22.774], [-6.634, 2.459, 22.783], [-1.812, 5.063, 22.771], [-16.171, 2.342, 22.77], [-11.417, 5.12, 22.854]]}, "structure_relaxed_in_r2scan": {"lattice_angstrom": [[0.0, 5.44, 0.0], [-19.232, 0.0, 0.0], [3.711, 0.941, 41.221]], "species": ["Hf", "Hf", "Hf", "Hf", "Ni", "Ni", "Ni", "Ni", "Ni", "Si", "Ni", "Ni", "Hf", "Hf", "Hf", "Hf", "Si", "Si", "Si", "Si", "Ni", "Si", "Hf", "Hf", "Hf", "Ni", "Hf", "Si", "Si", "Si", "Ni", "Si", "Si", "Hf", "Hf", "Si", "Si", "Si", "Si", "Si", "Si", "Si", "Si", "Si", "Si", "Si", "Si", "Si", "Si", "Si", "Si", "Si", "Si", "Si", "Si", "Si", "Si", "Si", "Si", "Si", "Si", "Si", "Si", "Si", "Si", "Si", "Si", "Si", "Si", "Si", "Si", "Si", "Si", "Si", "Si", "Si", "Si", "Si", "Si", "Si", "Si", "Si", "Si", "Si", "Si", "Si", "Si", "Si", "Si", "Si", "Si", "Si", "Si", "Si", "Si", "Si", "Si", "Si", "Si", "Si", "Si", "Si", "Si", "Si", "Si", "Si", "Si", "Si", "Si", "Si", "Si", "Si", "Si", "Si", "Si", "Si", "Si", "Si", "Si", "Si", "Si", "Si", "Si", "Si", "Si", "Si", "Si", "Si", "Si", "Si", "Si", "Si", "Si", "Si", "Si", "Si", "Si", "Si", "Si", "Si", "Si", "Si", "Si", "Si", "Si", "Si", "Si", "Si", "Si", "Si", "Si", "Si", "Si", "Si", "Si", "Si", "Si", "Si", "Si", "Si", "Si", "Si", "Hf", "Hf", "Hf", "Si", "Si", "Ni", "Si", "Si", "Hf", "Hf", "Hf", "Hf", "Hf", "Si", "Si", "Si", "Si", "Si", "Hf", "Hf", "Hf", "Hf", "Ni", "Ni", "Ni", "Ni", "Ni", "Ni", "Ni", "Ni", "Hf", "Hf", "Hf", "Hf", "Hf", "Hf", "Hf", "Hf", "Hf", "Hf", "Hf", "Hf", "Hf", "Hf", "Hf", "Hf", "Ni", "Ni", "Ni", "Ni", "Ni", "Ni", "Ni", "Ni", "Hf", "Hf", "Hf", "Hf", "Hf", "Hf", "Hf", "Hf", "Hf", "Hf", "Hf", "Hf"], "cartesian_positions_angstrom": [[-4.385, 1.604, -17.404], [-8.883, 4.358, -17.14], [-18.736, 4.169, -17.16], [-13.719, 1.789, -16.946], [-1.823, 2.9, -16.538], [-8.937, 1.559, -16.356], [-11.19, 2.953, -16.234], [-4.321, 4.268, -16.344], [-6.63, 0.236, -16.226], [-16.479, 2.9, -16.293], [-18.631, 1.618, -16.237], [-13.552, 4.352, -15.959], [-11.217, 0.166, -15.646], [-2.103, 0.218, -15.762], [-16.169, 0.221, -15.568], [-6.568, 2.89, -15.45], [-3.502, 2.602, -15.034], [-4.83, 0.521, -14.851], [-9.383, 3.108, -14.744], [-18.915, 5.294, -14.78], [-14.953, 2.565, -14.698], [-13.633, 0.733, -14.438], [-8.501, 0.28, -14.098], [-0.89, 2.739, -13.931], [-12.183, 2.82, -13.781], [-3.499, 4.424, -13.745], [-17.18, 3.683, -13.487], [-14.541, 4.3, -13.434], [-1.504, -0.001, -13.123], [-11.018, 0.449, -12.971], [-7.862, 2.849, -12.982], [-17.838, 1.107, -13.109], [-6.28, 1.164, -13.0], [-3.647, 1.534, -12.569], [-15.359, 1.242, -12.221], [-9.782, 2.264, -11.902], [-7.389, 4.7, -11.824], [-19.228, 4.291, -11.71], [-3.846, 4.153, -11.551], [-11.358, 4.094, -11.448], [-5.908, 2.893, -11.424], [-13.416, 2.906, -11.348], [-15.601, 3.886, -11.281], [-1.822, 2.899, -11.254], [-17.23, 1.415, -9.838], [-9.659, 1.396, -9.668], [-13.431, 1.286, -9.615], [-19.146, 5.46, -9.665], [-3.908, 0.062, -9.615], [-7.703, 0.094, -9.64], [-1.889, 1.313, -9.569], [-11.494, 5.39, -9.512], [-15.429, 5.416, -9.502], [-5.819, 1.486, -9.535], [-17.291, 2.673, -7.806], [-13.462, 2.652, -7.677], [-9.609, 2.731, -7.725], [-7.702, 4.115, -7.733], [-3.838, 4.112, -7.691], [-19.195, 4.071, -7.751], [-1.914, 2.734, -7.692], [-15.372, 4.016, -7.635], [-11.552, 4.03, -7.629], [-5.77, 2.787, -7.619], [-13.466, 1.331, -5.746], [-9.61, 1.37, -5.787], [-5.772, 1.363, -5.754], [-1.904, 1.37, -5.77], [-17.312, 1.367, -5.813], [-11.533, -0.001, -5.752], [-7.699, 0.007, -5.781], [-3.833, 0.022, -5.764], [0.013, -0.017, -5.8], [-15.397, -0.009, -5.758], [-11.539, 4.08, -3.846], [-7.693, 4.08, -3.846], [-3.846, 4.08, -3.846], [0.0, 4.08, -3.846], [-15.386, 4.08, -3.846], [-9.616, 2.72, -3.846], [-5.77, 2.72, -3.846], [-1.923, 2.72, -3.846], [-17.309, 2.72, -3.846], [-13.462, 2.72, -3.846], [-9.616, 1.36, -1.923], [-5.77, 1.36, -1.923], [-1.923, 1.36, -1.923], [-17.309, 1.36, -1.923], [-13.462, 1.36, -1.923], [-7.693, 0.0, -1.923], [-3.846, 0.0, -1.923], [-19.232, 0.0, -1.923], [-15.386, 0.0, -1.923], [-11.539, 0.0, -1.923], [-7.693, 4.08, 0.0], [-3.846, 4.08, 0.0], [0.0, 4.08, 0.0], [-15.386, 4.08, 0.0], [-11.539, 4.08, 0.0], [-5.77, 2.72, 0.0], [-1.923, 2.72, 0.0], [-17.309, 2.72, 0.0], [-13.462, 2.72, 0.0], [-9.616, 2.72, 0.0], [-5.77, 1.36, 1.923], [-1.923, 1.36, 1.923], [-17.309, 1.36, 1.923], [-13.462, 1.36, 1.923], [-9.616, 1.36, 1.923], [-3.846, 0.0, 1.923], [-19.232, 0.0, 1.923], [-15.386, 0.0, 1.923], [-11.539, 0.0, 1.923], [-7.693, 0.0, 1.923], [-3.846, 4.08, 3.846], [0.0, 4.08, 3.846], [-15.386, 4.08, 3.846], [-11.539, 4.08, 3.846], [-7.693, 4.08, 3.846], [-1.923, 2.72, 3.846], [-17.309, 2.72, 3.846], [-13.462, 2.72, 3.846], [-9.616, 2.72, 3.846], [-5.77, 2.72, 3.846], [-1.892, 1.36, 5.787], [-17.322, 1.366, 5.765], [-13.459, 1.344, 5.753], [-9.581, 1.351, 5.768], [-5.774, 1.356, 5.769], [0.004, -0.024, 5.821], [-15.397, 0.008, 5.773], [-11.514, -0.002, 5.784], [-7.67, -0.029, 5.801], [-3.837, 0.024, 5.723], [-3.824, 4.039, 7.559], [-13.472, 2.749, 7.63], [-17.344, 2.769, 7.662], [-11.508, 4.031, 7.687], [-9.551, 2.704, 7.691], [-1.905, 2.718, 7.721], [-5.732, 2.668, 7.722], [-15.401, 4.112, 7.72], [-7.638, 4.081, 7.778], [-0.028, 4.146, 7.842], [-3.696, 5.31, 9.484], [-13.399, 1.376, 9.502], [-17.419, 1.378, 9.538], [-11.506, 0.006, 9.56], [-9.585, 1.335, 9.6], [-5.613, 1.272, 9.663], [-15.343, 0.028, 9.661], [-1.998, 1.488, 9.762], [-7.604, 5.395, 9.785], [-0.116, 5.407, 9.934], [-2.766, 3.704, 10.985], [-17.674, 2.937, 11.314], [-13.106, 2.777, 11.362], [-15.296, 3.669, 11.389], [-10.259, 2.568, 11.472], [-5.15, 2.636, 11.574], [-11.506, 4.609, 11.792], [-7.031, 4.15, 11.813], [-16.91, 0.214, 11.954], [-0.556, 4.344, 12.528], [-2.834, 1.379, 12.676], [-0.076, 1.665, 12.717], [-5.483, 0.209, 12.916], [-3.716, 4.154, 13.021], [-14.48, 1.568, 13.031], [-8.681, 2.621, 13.139], [-11.746, 1.722, 13.595], [-13.66, 4.365, 13.611], [-16.87, 2.8, 13.922], [-6.177, 2.56, 14.182], [-7.955, 5.372, 14.168], [-10.812, 4.664, 14.467], [-18.22, 0.212, 14.429], [-15.91, 0.116, 14.586], [-2.156, 4.921, 14.716], [-3.429, 2.788, 14.855], [-0.458, 2.533, 15.371], [-4.881, 5.277, 15.509], [-9.43, 2.461, 15.663], [-14.34, 2.045, 15.674], [-11.97, 0.764, 16.087], [-2.588, 1.161, 16.221], [-17.043, 3.995, 16.166], [-7.174, 3.881, 16.32], [-14.526, 4.827, 16.232], [-9.545, 5.16, 16.334], [-0.315, 5.117, 16.131], [-4.925, 2.458, 16.484], [-12.084, 3.654, 16.708], [-17.162, 1.204, 16.828], [-7.212, 1.065, 17.074], [-2.519, 3.833, 17.232], [-10.554, 1.134, 18.375], [-5.726, 3.824, 18.513], [-0.917, 1.042, 18.329], [-15.384, 3.61, 18.349], [-8.993, 3.754, 18.476], [-4.073, 1.048, 18.564], [-18.561, 3.723, 18.286], [-13.689, 0.88, 18.401], [-7.566, 1.142, 20.019], [-2.725, 3.87, 20.045], [-17.017, 0.996, 19.796], [-12.232, 3.74, 19.826], [-9.956, 5.179, 20.585], [-5.242, 2.409, 20.616], [-0.312, 5.07, 20.48], [-14.662, 2.296, 20.503], [-7.536, 3.938, 20.632], [-2.522, 1.213, 20.623], [-16.991, 3.792, 20.498], [-12.244, 1.046, 20.546], [-9.952, 2.465, 21.311], [-5.125, 5.184, 21.233], [-0.151, 2.411, 21.009], [-14.614, 5.056, 21.134], [-8.467, 5.286, 22.846], [-3.736, 2.536, 22.743], [-18.135, 5.209, 22.574], [-13.198, 2.429, 22.642], [-6.924, 2.553, 22.743], [-2.133, 5.226, 22.756], [-16.415, 2.432, 22.658], [-11.61, 5.177, 22.751]]}}, {"contact_face": "(110)", "contact_strains_percent": [6.7, 3.9], "area_angstrom2": 104.6, "formula": "Hf58Ni33Si127", "electron_barrier_eV": 0.55, "hole_barrier_eV": 0.57, "interface_energy_J_per_m2": -0.24, "rough_electron_barriers_at_the_semiconductors_upper_and_lower_faces_from_the_field_in_its_middle_eV": [0.65, 0.45], "depth_of_the_deepest_atom_whose_bonding_differs_from_the_bulks_angstrom": 3.5, "k_mesh": [6, 2, 1], "largest_force_eV_per_angstrom": 0.066, "relaxation_settled": true, "thickest_mixed_layer_angstrom": 3.0, "contact_atoms": 91, "contact_atoms_over_3.6_angstrom_from_the_semiconductors": 49, "structure_from_the_learned_potential": {"lattice_angstrom": [[0.0, 5.44, 0.0], [-19.232, 0.0, 0.0], [-1.224, -0.36, 39.571]], "species": ["Hf", "Hf", "Hf", "Hf", "Hf", "Hf", "Hf", "Hf", "Hf", "Hf", "Hf", "Hf", "Si", "Ni", "Ni", "Ni", "Ni", "Si", "Si", "Ni", "Ni", "Ni", "Hf", "Hf", "Ni", "Si", "Si", "Si", "Si", "Si", "Si", "Si", "Hf", "Hf", "Hf", "Si", "Si", "Si", "Si", "Si", "Si", "Si", "Si", "Si", "Si", "Si", "Si", "Si", "Si", "Si", "Si", "Si", "Si", "Si", "Si", "Si", "Si", "Si", "Si", "Si", "Si", "Si", "Si", "Si", "Si", "Si", "Si", "Si", "Si", "Si", "Si", "Si", "Si", "Si", "Si", "Si", "Si", "Si", "Si", "Si", "Si", "Si", "Si", "Si", "Si", "Si", "Si", "Si", "Si", "Si", "Si", "Si", "Si", "Si", "Si", "Si", "Si", "Si", "Si", "Si", "Si", "Si", "Si", "Si", "Si", "Si", "Si", "Si", "Si", "Si", "Si", "Si", "Si", "Si", "Si", "Si", "Si", "Si", "Si", "Si", "Si", "Si", "Si", "Si", "Si", "Si", "Si", "Si", "Si", "Si", "Si", "Si", "Si", "Si", "Si", "Si", "Si", "Si", "Si", "Si", "Si", "Si", "Si", "Si", "Ni", "Hf", "Hf", "Si", "Si", "Si", "Si", "Si", "Si", "Si", "Hf", "Hf", "Hf", "Ni", "Ni", "Ni", "Si", "Ni", "Ni", "Ni", "Ni", "Ni", "Hf", "Hf", "Hf", "Hf", "Hf", "Hf", "Hf", "Hf", "Hf", "Hf", "Hf", "Hf", "Hf", "Hf", "Hf", "Hf", "Ni", "Ni", "Ni", "Ni", "Ni", "Ni", "Ni", "Ni", "Hf", "Hf", "Hf", "Hf", "Hf", "Hf", "Hf", "Hf", "Hf", "Hf", "Hf", "Hf", "Hf", "Hf", "Hf", "Hf", "Ni", "Ni", "Ni", "Ni", "Ni", "Ni", "Ni", "Ni", "Hf", "Hf", "Hf", "Hf"], "cartesian_positions_angstrom": [[-8.425, 5.08, -15.751], [-14.75, 4.974, -15.403], [-9.904, 2.331, -15.419], [-0.295, 2.219, -15.436], [-3.466, 2.22, -15.436], [-17.832, 4.938, -15.395], [-13.047, 2.3, -15.274], [-5.16, 4.942, -15.415], [-16.261, 2.195, -14.022], [-1.811, 4.939, -14.069], [-6.61, 2.19, -13.974], [-11.363, 5.434, -13.689], [-7.212, 4.949, -13.536], [-9.066, 3.657, -13.181], [-18.691, 0.865, -13.172], [-13.829, 3.769, -13.108], [-18.686, 3.539, -13.147], [-14.04, 0.673, -13.08], [-11.271, 2.826, -13.062], [-4.167, 0.831, -13.143], [-4.098, 3.494, -13.102], [-8.96, 0.943, -12.929], [-1.807, 2.192, -12.396], [-16.435, 4.95, -12.304], [-12.768, 1.938, -11.658], [-17.551, 2.259, -11.656], [-0.483, 4.867, -11.665], [-3.012, 4.89, -11.668], [-5.273, 2.184, -11.623], [-7.789, 2.574, -11.599], [-15.013, 2.604, -11.562], [-10.796, 1.074, -11.272], [-5.814, 4.837, -11.422], [-12.94, 4.655, -10.811], [-9.742, 4.212, -10.683], [-9.139, 1.594, -9.73], [-13.824, 1.591, -9.685], [-15.461, 5.304, -9.676], [-1.906, 1.57, -9.657], [-17.372, 1.271, -9.551], [-0.123, 0.064, -9.452], [-5.601, 1.374, -9.454], [-3.679, 0.028, -9.441], [-7.541, 5.38, -9.437], [-11.551, 4.18, -8.079], [-9.659, 2.762, -7.733], [-13.446, 2.783, -7.722], [-17.288, 2.71, -7.681], [-15.394, 4.09, -7.664], [-1.904, 2.714, -7.625], [-19.229, 4.044, -7.644], [-5.744, 2.76, -7.59], [-3.792, 4.06, -7.601], [-7.701, 4.059, -7.55], [-13.43, 1.371, -5.807], [-9.666, 1.368, -5.802], [-5.766, 1.34, -5.73], [-1.902, 1.339, -5.742], [-17.299, 1.362, -5.758], [-11.545, -0.052, -5.918], [-7.72, 0.042, -5.714], [-3.835, 0.013, -5.73], [0.023, -0.006, -5.751], [-15.373, 0.026, -5.764], [-11.539, 4.08, -3.846], [-7.693, 4.08, -3.846], [-3.846, 4.08, -3.846], [0.0, 4.08, -3.846], [-15.386, 4.08, -3.846], [-9.616, 2.72, -3.846], [-5.77, 2.72, -3.846], [-1.923, 2.72, -3.846], [-17.309, 2.72, -3.846], [-13.462, 2.72, -3.846], [-9.616, 1.36, -1.923], [-5.77, 1.36, -1.923], [-1.923, 1.36, -1.923], [-17.309, 1.36, -1.923], [-13.462, 1.36, -1.923], [-7.693, 0.0, -1.923], [-3.846, 0.0, -1.923], [-19.232, 0.0, -1.923], [-15.386, 0.0, -1.923], [-11.539, 0.0, -1.923], [-7.693, 4.08, 0.0], [-3.846, 4.08, 0.0], [0.0, 4.08, 0.0], [-15.386, 4.08, 0.0], [-11.539, 4.08, 0.0], [-5.77, 2.72, 0.0], [-1.923, 2.72, 0.0], [-17.309, 2.72, 0.0], [-13.462, 2.72, 0.0], [-9.616, 2.72, 0.0], [-5.77, 1.36, 1.923], [-1.923, 1.36, 1.923], [-17.309, 1.36, 1.923], [-13.462, 1.36, 1.923], [-9.616, 1.36, 1.923], [-3.846, 0.0, 1.923], [-19.232, 0.0, 1.923], [-15.386, 0.0, 1.923], [-11.539, 0.0, 1.923], [-7.693, 0.0, 1.923], [-3.846, 4.08, 3.846], [0.0, 4.08, 3.846], [-15.386, 4.08, 3.846], [-11.539, 4.08, 3.846], [-7.693, 4.08, 3.846], [-1.923, 2.72, 3.846], [-17.309, 2.72, 3.846], [-13.462, 2.72, 3.846], [-9.616, 2.72, 3.846], [-5.77, 2.72, 3.846], [-1.925, 1.365, 5.805], [-17.322, 1.345, 5.768], [-13.448, 1.343, 5.755], [-9.637, 1.366, 5.773], [-5.767, 1.368, 5.775], [-0.007, -0.011, 5.763], [-15.386, 0.014, 5.737], [-11.543, -0.023, 5.783], [-7.703, 0.017, 5.769], [-3.85, 0.003, 5.783], [-15.359, 4.016, 7.588], [-7.716, 4.071, 7.665], [-19.203, 4.088, 7.7], [-9.636, 2.748, 7.685], [-5.796, 2.745, 7.691], [-3.868, 4.115, 7.736], [-11.578, 4.096, 7.748], [-13.457, 2.684, 7.69], [-1.928, 2.76, 7.745], [-17.28, 2.693, 7.704], [-19.145, 0.104, 9.548], [-9.548, 1.305, 9.53], [-15.301, 5.228, 9.554], [-5.95, 1.335, 9.563], [-11.578, 0.138, 9.62], [-3.939, 0.102, 9.653], [-7.738, 5.241, 9.685], [-17.16, 1.356, 9.674], [-13.584, 1.453, 9.709], [-1.972, 1.595, 9.81], [-14.855, 3.212, 10.65], [-1.715, 4.451, 11.129], [-17.528, 3.935, 11.274], [-0.282, 2.114, 11.649], [-9.244, 2.074, 11.719], [-6.529, 2.044, 11.732], [-16.104, 1.728, 11.841], [-11.497, 4.713, 11.792], [-4.338, 4.614, 11.82], [-14.08, 4.835, 11.888], [-12.968, 2.032, 12.464], [-7.884, 4.71, 12.438], [-3.14, 1.944, 12.494], [-10.333, 3.385, 13.197], [-15.23, 3.372, 13.295], [-10.32, 0.656, 13.238], [-0.646, 0.443, 13.321], [-0.612, 3.57, 13.322], [-5.511, 0.609, 13.243], [-5.531, 3.357, 13.255], [-15.205, 0.577, 13.47], [-17.532, 4.967, 13.52], [-17.649, 2.168, 14.037], [-7.916, 1.975, 14.062], [-3.041, 4.699, 14.13], [-12.703, 4.716, 14.194], [-11.151, 2.003, 15.465], [-1.54, 2.03, 15.521], [-9.465, 4.722, 15.45], [-4.638, 1.999, 15.472], [-14.27, 1.97, 15.548], [-6.348, 4.713, 15.469], [-15.921, 4.646, 15.655], [-19.094, 4.693, 15.708], [-7.889, 1.986, 16.979], [-3.088, 4.7, 17.033], [-17.524, 1.976, 17.06], [-12.723, 4.699, 17.08], [-10.313, 0.622, 17.635], [-5.497, 3.342, 17.635], [-0.707, 0.66, 17.752], [-15.097, 3.303, 17.75], [-10.308, 3.348, 17.636], [-5.489, 0.616, 17.634], [-0.704, 3.301, 17.751], [-15.106, 0.636, 17.744], [-12.683, 1.98, 18.394], [-7.9, 4.706, 18.293], [-3.122, 1.983, 18.346], [-17.508, 4.702, 18.449], [-9.415, 1.979, 19.739], [-4.657, 4.68, 19.81], [-19.053, 1.959, 19.903], [-14.28, 4.7, 19.902], [-11.154, 4.695, 19.815], [-6.325, 1.959, 19.797], [-1.547, 4.676, 19.854], [-15.956, 1.976, 19.891], [-7.872, 4.664, 21.223], [-3.116, 1.916, 21.298], [-17.5, 4.658, 21.358], [-12.777, 2.015, 21.396], [-10.377, 3.277, 21.891], [-5.522, 0.548, 21.979], [-0.709, 3.285, 22.01], [-15.09, 0.607, 22.066], [-10.376, 0.688, 21.872], [-5.507, 3.287, 21.983], [-0.688, 0.546, 22.006], [-15.075, 3.319, 22.08], [-12.754, 4.752, 22.806], [-7.93, 1.946, 22.606], [-3.121, 4.64, 22.602], [-17.48, 1.948, 22.679]]}, "structure_relaxed_in_r2scan": {"lattice_angstrom": [[0.0, 5.44, 0.0], [-19.232, 0.0, 0.0], [-1.225, -0.407, 39.49]], "species": ["Hf", "Hf", "Hf", "Hf", "Hf", "Hf", "Hf", "Hf", "Hf", "Hf", "Hf", "Hf", "Si", "Ni", "Ni", "Ni", "Ni", "Si", "Si", "Ni", "Ni", "Ni", "Hf", "Hf", "Ni", "Si", "Si", "Si", "Si", "Si", "Si", "Si", "Hf", "Hf", "Hf", "Si", "Si", "Si", "Si", "Si", "Si", "Si", "Si", "Si", "Si", "Si", "Si", "Si", "Si", "Si", "Si", "Si", "Si", "Si", "Si", "Si", "Si", "Si", "Si", "Si", "Si", "Si", "Si", "Si", "Si", "Si", "Si", "Si", "Si", "Si", "Si", "Si", "Si", "Si", "Si", "Si", "Si", "Si", "Si", "Si", "Si", "Si", "Si", "Si", "Si", "Si", "Si", "Si", "Si", "Si", "Si", "Si", "Si", "Si", "Si", "Si", "Si", "Si", "Si", "Si", "Si", "Si", "Si", "Si", "Si", "Si", "Si", "Si", "Si", "Si", "Si", "Si", "Si", "Si", "Si", "Si", "Si", "Si", "Si", "Si", "Si", "Si", "Si", "Si", "Si", "Si", "Si", "Si", "Si", "Si", "Si", "Si", "Si", "Si", "Si", "Si", "Si", "Si", "Si", "Si", "Si", "Si", "Si", "Si", "Ni", "Hf", "Hf", "Si", "Si", "Si", "Si", "Si", "Si", "Si", "Hf", "Hf", "Hf", "Ni", "Ni", "Ni", "Si", "Ni", "Ni", "Ni", "Ni", "Ni", "Hf", "Hf", "Hf", "Hf", "Hf", "Hf", "Hf", "Hf", "Hf", "Hf", "Hf", "Hf", "Hf", "Hf", "Hf", "Hf", "Ni", "Ni", "Ni", "Ni", "Ni", "Ni", "Ni", "Ni", "Hf", "Hf", "Hf", "Hf", "Hf", "Hf", "Hf", "Hf", "Hf", "Hf", "Hf", "Hf", "Hf", "Hf", "Hf", "Hf", "Ni", "Ni", "Ni", "Ni", "Ni", "Ni", "Ni", "Ni", "Hf", "Hf", "Hf", "Hf"], "cartesian_positions_angstrom": [[-8.426, 5.098, -15.848], [-14.773, 5.002, -15.373], [-9.906, 2.34, -15.408], [-0.271, 2.245, -15.409], [-3.428, 2.256, -15.442], [-17.839, 4.976, -15.346], [-12.995, 2.349, -15.154], [-5.092, 4.994, -15.412], [-16.233, 2.16, -14.006], [-1.786, 4.981, -14.086], [-6.607, 2.178, -14.008], [-11.318, 5.415, -13.664], [-7.189, 4.938, -13.672], [-8.975, 3.639, -13.16], [-18.701, 0.867, -13.136], [-13.849, 3.794, -13.076], [-18.671, 3.544, -13.115], [-13.98, 0.667, -13.097], [-11.168, 2.831, -13.009], [-4.13, 0.906, -13.116], [-4.081, 3.497, -13.13], [-8.887, 0.887, -12.891], [-1.814, 2.218, -12.379], [-16.389, 4.921, -12.343], [-12.742, 1.943, -11.678], [-17.549, 2.242, -11.66], [-0.502, 4.862, -11.666], [-3.021, 4.89, -11.699], [-5.282, 2.281, -11.608], [-7.769, 2.487, -11.602], [-14.996, 2.536, -11.568], [-10.747, 1.098, -11.263], [-5.86, 4.953, -11.51], [-12.938, 4.685, -10.815], [-9.716, 4.207, -10.72], [-9.115, 1.595, -9.698], [-13.831, 1.586, -9.691], [-15.492, 5.311, -9.694], [-1.946, 1.585, -9.645], [-17.397, 1.282, -9.541], [-0.16, 0.075, -9.462], [-5.571, 1.337, -9.471], [-3.668, -0.029, -9.468], [-7.535, 5.36, -9.452], [-11.568, 4.175, -8.079], [-9.676, 2.764, -7.711], [-13.46, 2.775, -7.72], [-17.304, 2.723, -7.679], [-15.396, 4.099, -7.68], [-1.922, 2.71, -7.612], [-19.252, 4.055, -7.647], [-5.755, 2.727, -7.607], [-3.814, 4.045, -7.599], [-7.706, 4.048, -7.563], [-13.436, 1.365, -5.805], [-9.67, 1.354, -5.793], [-5.77, 1.338, -5.73], [-1.91, 1.332, -5.737], [-17.307, 1.368, -5.759], [-11.552, -0.063, -5.922], [-7.715, 0.032, -5.721], [-3.844, 0.008, -5.734], [0.018, -0.005, -5.751], [-15.382, 0.026, -5.77], [-11.539, 4.08, -3.846], [-7.693, 4.08, -3.846], [-3.846, 4.08, -3.846], [0.0, 4.08, -3.846], [-15.386, 4.08, -3.846], [-9.616, 2.72, -3.846], [-5.77, 2.72, -3.846], [-1.923, 2.72, -3.846], [-17.309, 2.72, -3.846], [-13.462, 2.72, -3.846], [-9.616, 1.36, -1.923], [-5.77, 1.36, -1.923], [-1.923, 1.36, -1.923], [-17.309, 1.36, -1.923], [-13.462, 1.36, -1.923], [-7.693, 0.0, -1.923], [-3.846, 0.0, -1.923], [-19.232, 0.0, -1.923], [-15.386, 0.0, -1.923], [-11.539, 0.0, -1.923], [-7.693, 4.08, 0.0], [-3.846, 4.08, 0.0], [0.0, 4.08, 0.0], [-15.386, 4.08, 0.0], [-11.539, 4.08, 0.0], [-5.77, 2.72, 0.0], [-1.923, 2.72, 0.0], [-17.309, 2.72, 0.0], [-13.462, 2.72, 0.0], [-9.616, 2.72, 0.0], [-5.77, 1.36, 1.923], [-1.923, 1.36, 1.923], [-17.309, 1.36, 1.923], [-13.462, 1.36, 1.923], [-9.616, 1.36, 1.923], [-3.846, 0.0, 1.923], [-19.232, 0.0, 1.923], [-15.386, 0.0, 1.923], [-11.539, 0.0, 1.923], [-7.693, 0.0, 1.923], [-3.846, 4.08, 3.846], [0.0, 4.08, 3.846], [-15.386, 4.08, 3.846], [-11.539, 4.08, 3.846], [-7.693, 4.08, 3.846], [-1.923, 2.72, 3.846], [-17.309, 2.72, 3.846], [-13.462, 2.72, 3.846], [-9.616, 2.72, 3.846], [-5.77, 2.72, 3.846], [-1.915, 1.368, 5.826], [-17.332, 1.352, 5.773], [-13.433, 1.342, 5.743], [-9.634, 1.367, 5.773], [-5.754, 1.356, 5.776], [-0.009, -0.027, 5.787], [-15.386, 0.035, 5.72], [-11.532, -0.021, 5.772], [-7.696, 0.014, 5.774], [-3.833, -0.007, 5.787], [-15.342, 4.038, 7.551], [-7.708, 4.051, 7.658], [-19.224, 4.097, 7.759], [-9.643, 2.747, 7.684], [-5.785, 2.72, 7.699], [-3.856, 4.09, 7.735], [-11.579, 4.116, 7.738], [-13.451, 2.694, 7.651], [-1.927, 2.718, 7.815], [-17.272, 2.724, 7.694], [-19.089, 0.186, 9.581], [-9.549, 1.303, 9.527], [-15.185, 5.213, 9.532], [-5.919, 1.311, 9.58], [-11.614, 0.166, 9.615], [-3.872, 0.069, 9.647], [-7.733, 5.226, 9.66], [-16.993, 1.345, 9.606], [-13.609, 1.552, 9.708], [-1.876, 1.586, 9.957], [-14.945, 3.287, 10.714], [-1.604, 4.361, 11.118], [-17.352, 4.785, 11.566], [0.302, 2.307, 11.765], [-9.245, 2.092, 11.702], [-6.572, 2.055, 11.717], [-16.413, 2.05, 11.817], [-11.574, 4.744, 11.788], [-4.263, 4.603, 11.812], [-14.12, 4.863, 11.967], [-13.012, 2.092, 12.506], [-7.956, 4.702, 12.39], [-3.15, 1.948, 12.53], [-10.363, 3.416, 13.157], [-15.259, 3.405, 13.38], [-10.332, 0.655, 13.195], [-0.59, 0.465, 13.298], [-0.578, 3.572, 13.402], [-5.507, 0.602, 13.181], [-5.565, 3.399, 13.199], [-15.381, 0.697, 13.382], [-17.604, 4.91, 13.972], [-17.621, 2.15, 14.208], [-7.92, 1.954, 14.049], [-3.012, 4.707, 14.123], [-12.726, 4.784, 14.232], [-11.103, 2.022, 15.433], [-1.624, 2.037, 15.476], [-9.453, 4.723, 15.413], [-4.698, 2.017, 15.394], [-14.193, 2.014, 15.555], [-6.369, 4.724, 15.407], [-15.811, 4.704, 15.736], [-19.228, 4.719, 15.842], [-7.89, 1.985, 16.904], [-3.161, 4.71, 17.004], [-17.538, 1.951, 17.167], [-12.705, 4.696, 17.074], [-10.32, 0.609, 17.604], [-5.506, 3.358, 17.566], [-0.784, 0.703, 17.793], [-15.108, 3.275, 17.767], [-10.302, 3.36, 17.603], [-5.497, 0.622, 17.571], [-0.749, 3.262, 17.784], [-15.094, 0.671, 17.771], [-12.674, 1.984, 18.408], [-7.892, 4.7, 18.208], [-3.179, 1.992, 18.296], [-17.514, 4.679, 18.506], [-9.375, 1.965, 19.66], [-4.677, 4.681, 19.78], [-19.037, 1.95, 19.918], [-14.299, 4.682, 19.875], [-11.191, 4.682, 19.776], [-6.341, 1.96, 19.714], [-1.604, 4.665, 19.825], [-16.015, 1.959, 19.913], [-7.844, 4.652, 21.097], [-3.134, 1.903, 21.231], [-17.536, 4.638, 21.359], [-12.825, 1.964, 21.404], [-10.41, 3.219, 21.775], [-5.555, 0.548, 21.923], [-0.732, 3.277, 21.992], [-15.109, 0.582, 22.048], [-10.42, 0.694, 21.757], [-5.516, 3.261, 21.931], [-0.688, 0.521, 21.974], [-15.072, 3.295, 22.057], [-12.786, 4.69, 22.764], [-7.921, 1.926, 22.496], [-3.131, 4.626, 22.552], [-17.476, 1.918, 22.667]]}}], "notes_on_the_results": {"notes": ["in all of its cells the two crystals have mixed, so the interface isn't abrupt: the barrier there is that of the mixed layer found, and not of the contact's own crystal and face, and the interface energy includes the heat of that reaction, as far as this thin cell and short search let it go", "the search could add or remove atoms at the chemical potentials given, as if from a reservoir, and the interface energy includes what that gained; had the two crystals been their only source, with pure elements left over, the same cells would give −0.40 J/m², or less if those elements reacted in turn"]}, "run_times": ["structure search with the learned potential PET-MAD, 6 runs (203 to 228 atoms): 569 to 1,347 s each on 16 vCPUs (AMD EPYC, Intel Xeon).", "r²SCAN relaxation in our DFT code, 2 runs (218 to 228 atoms): 1,012 to 1,163 s each on 60 vCPUs (AMD EPYC, Intel Xeon).", "r²SCAN single point in our DFT code (228 atoms): 1,131 s on 60 vCPUs (AMD EPYC).", "r²SCAN single point in our DFT code (218 atoms): 342 s on 60 vCPUs (Intel Xeon)."]}